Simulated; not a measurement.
{"formula": "NiTaO4", "space_group": "I4_1md", "property": "band gap", "method": {"name": "HSE06, without phonons or spin–orbit coupling, but for the values that name the coupling", "program": "dft", "known_error": "In our tests on 44 magnetic insulators of 3d metals, HSE06 missed the measured gap, mostly an edge of absorption, by 0.7 eV on average, and was usually too wide."}, "notes": ["The least direct gap is taken within one spin.", "HSE06's band edges were sought on its k-mesh, at points where the ground state's bands lie at or near their edges, and where its own levels pointed to a narrower gap. So a place that symmetry doesn't fix is usually taken from those bands, and is only rough.", "That is with the moments along c, and is only an estimate, since a magnet's band edges may be other states in the two methods.", "Coordinates of k are in the reciprocal axes of the conventional cell.", "The remaining notes are on the crystal's structure and ground state.", "r²SCAN+U can choose the wrong magnetic order, or give one to a crystal that really has none."], "structure": {"cell": {"a": 6.614, "c": 5.885}, "sites": [["Ni", "4a", 0, 0, 0], ["Ta", "4a", 0, 0, 0.4958], ["O", "8b", 0, 0.1905, 0.2457], ["O", "8b", 0, 0.1975, 0.7545]], "relaxed_in": "r²SCAN+U (U = 2.4 eV on Ni)", "starting_structure": "a calculated one from the Alexandria database"}, "values": {"band_gap_eV": 2.07, "gap_type": "indirect, but nearly direct", "valence_top_at": "zone-boundary point k = (0.5, 0, 0.5)", "conduction_bottom_at": "near k = (0.29, 0.29, 0.51)", "least_direct_gap_eV": 2.1, "least_direct_gap_at": "near k = (0.29, 0.29, 0.51)", "band_gap_with_spin_orbit_eV": 2.07, "sizes_of_the_largest_moments_within_atomic_spheres_μB": {"Ni": 1.08}}, "ground_state": {"method": "r²SCAN+U", "program": "dft", "energy_above_hull_meV_per_atom": 90, "band_gap_eV": 0.83, "band_gap_with_spin_orbit_eV": 0.84, "magnetic_order": "ferromagnetic"}, "notes_on_the_results": {"notes": ["Both edges belong to the majority spin.", "Spin–orbit coupling doesn't change the gap in r²SCAN+U on this structure, and so is taken not to change HSE06's."]}, "run_times": {"this_property": ["HSE06 single point with band energies (12 atoms, 4×4×4 k-mesh, bands at 3 k-points, spin-polarised): 42 s on 16 vCPUs (Intel Xeon)."]}}